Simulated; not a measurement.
{"formula": "Pb2ZnF6", "space_group": "P4_2/ncm", "property": "refractive index and optical absorption", "method": {"name": "r²SCAN by independent particles, moved to HSE06's gap, without excitons, local fields, phonons or spin–orbit coupling", "program": "dft", "known_error": "In our tests on 54 crystals with direct gaps over 1.2 eV, it missed the refractive index measured below the gap by 3% on average, while Abbe numbers were about a quarter too high, and absorption near the edge was often only half the measured."}, "notes": ["If p, d or f levels of Pb form a band edge, spin–orbit coupling mixes them, which can brighten a weak or forbidden transition, though not one that parity forbids.", "The onsets share the error of HSE06's gap. In our tests on ten halides of Tl or Pb, HSE06 without spin–orbit coupling missed the measured gap by 0.3 eV on average, either way.", "In our tests on five halides of Tl or Pb, HSE06's gap with the coupling was 0.4 to 1.0 eV narrower than the measured one.", "The remaining notes are on the crystal's structure and ground state.", "Without spin–orbit coupling, the gap in r²SCAN of a halide of Tl or Pb is typically about 10% too narrow.", "With spin–orbit coupling a gap in r²SCAN is usually too narrow, so it needn't be nearer the real one than the gap without."], "caution": "Some of these results are doubtful; see the notes after them.", "structure": {"origin_choice": 2, "cell": {"a": 5.645, "c": 15.942}, "sites": [["Pb", "8i", 0.0101, 0.0101, 0.1556], ["Zn", "4c", 0, 0, 0.5], ["F", "4a", 0.75, 0.25, 0], ["F", "4b", 0.75, 0.25, 0.75], ["F", "4e", 0.25, 0.25, 0.2579], ["F", "4e", 0.25, 0.25, 0.4662], ["F", "8i", 0.0542, 0.0542, 0.6219]], "relaxed_in": "r²SCAN", "starting_structure": "a calculated one from the Materials Project"}, "values": {"refractive_index_at_long_wavelengths": 1.75, "electronic_permittivity": 3.05, "refractive_index_at_589_nm": 1.77, "refractive_index_at_589_nm_by_polarisation": {"across c": 1.78, "along c": 1.75}, "birefringence_at_long_wavelengths": 0.022, "birefringence_at_589_nm": 0.023, "abbe_number": 49, "onset_of_direct_absorption_at_1_per_μm_eV": 6.76, "onset_above_band_gap_eV": 0.88, "onset_of_direct_absorption_at_10_per_μm_eV": 7.0, "direct_absorption_at_589_nm_per_μm": 0, "efficiency_of_an_ideal_solar_cell_0.5_μm_thick_by_direct_absorption_percent": 0.0}, "ground_state": {"method": "r²SCAN", "program": "dft", "energy_above_hull_meV_per_atom": 0, "magnetic_order": "none"}, "notes_on_the_results": {"notes": ["Every transition is moved up by 1.58 eV, which makes the least direct gap 5.99 eV, as in HSE06. The band gap in HSE06 is 5.88 eV, and without phonons nothing is absorbed between the two.", "The transition across r²SCAN's least direct gap, at Γ, is forbidden or nearly so: its Kane energy 2|p|²/m is under 0.01 eV. The first transition at that point whose mean Kane energy is 1 eV or more lies 0.82 eV higher.", "Direct absorption that is under 1 per μm, but can still matter in a thick piece, begins at the least direct gap of 5.99 eV.", "The polarisations' onsets lie close together: their spread, from where one reaches 1 per μm to where all do, is 0.02 eV.", "Up to 13 eV, the mean ε₂, smoothed by 0.1 eV, has peaks of 3.8 at 8.0 eV and 5.3 at 9.5 eV.", "Spin–orbit coupling, which is left out, narrows the least direct gap by 0.35 eV, and may move the onsets by as much.", "The remaining notes are on the crystal's structure and ground state.", "The ground state's band edges weren't searched for again with spin–orbit coupling, so its gap with that may be too wide."]}, "run_times": {"this_property": ["HSE06 single point with band energies (36 atoms, 16 k-points, bands at 2 k-points): 35 s on 16 vCPUs (AMD EPYC).", "r²SCAN single point with independent-particle optics (36 atoms, 32 k-points, 16-point k-mesh for the optics, 272 bands, k·p interpolation between the k-points): 3.5 min on 4 vCPUs (AMD EPYC).", "r²SCAN single point with independent-particle optics (36 atoms, 32 k-points, 1 k-point for the optics, 62 empty bands): 46 s on 4 vCPUs (AMD EPYC).", "Together these used 27 vCPU-minutes."]}}